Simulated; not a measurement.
{"formula": "Ca5Mg4Zn", "space_group": "P4/mmm", "property": "plasma frequency and Fermi velocity", "method": {"name": "r²SCAN", "program": "The DFT code and BoltzTraP2 26.3.1", "known_error": "In our tests on 28 metals, its plasma frequencies missed the measured ones by 13% in the median and were mostly too high, most of all in the magnets Fe and FeSn, at 1.7 and 2.6 times the measured."}, "notes": ["BoltzTraP2 interpolated the bands from 1197 irreducible k-points. The sums over the Fermi surface are at 300 K, without spin–orbit coupling. The plasma frequency is Drude's, unscreened. All electrons are taken to have one mean free path λ, which isn't calculated. Correlations that make electrons heavier are left out."], "structure": {"cell": {"a": 3.854, "c": 20.084}, "sites": [["Ca", "1a", 0, 0, 0], ["Ca", "2g", 0, 0, 0.2065], ["Ca", "2g", 0, 0, 0.4139], ["Mg", "2h", 0.5, 0.5, 0.1032], ["Mg", "2h", 0.5, 0.5, 0.3095], ["Zn", "1d", 0.5, 0.5, 0.5]], "relaxed_in": "r²SCAN", "starting_structure": "a calculated one from the Alexandria database"}, "values": {"plasma_frequency_eV": 5.35, "rms_fermi_velocity_1e5_m_per_s": 6.67, "resistivity_times_mean_free_path_1e-16_ohm_m2": 12.3, "lowest_plasma_frequency_eV": 5.28, "highest_plasma_frequency_eV": 5.48, "resistivity_times_mean_free_path_along_best_axis_1e-16_ohm_m2": 12.1, "resistivity_times_mean_free_path_along_worst_axis_1e-16_ohm_m2": 12.4}, "ground_state": {"method": "r²SCAN", "program": "dft", "energy_above_hull_meV_per_atom": 26, "magnetic_order": "none"}, "notes_on_the_results": {"notes": ["The plasma frequency is 5.28 eV in the ab plane and 5.48 along c, with a root mean square of 5.35. On their own k-mesh, these sums have 0.73 states per eV and atom at the Fermi level.", "The resistivity times λ is 12.4 × 10⁻¹⁶ Ω m² in the ab plane and 12.1 along c, with a harmonic mean of 12.3."]}, "run_times": {"this_property": ["r²SCAN single point with band energies (10 atoms, 144 k-points, bands at 44 k-points): 16 s on 4 vCPUs (AMD EPYC).", "r²SCAN single point with band energies, 8 runs (10 atoms, 144 k-points): from 10 s (bands at 200 k-points) to 33 s (bands at 1,197 k-points) on 16 vCPUs (AMD EPYC), summing to 2.1 min.", "BoltzTraP2, band interpolation and Boltzmann transport, 5 runs (10 atoms, 10 bands): from 7 s (44 irreducible k-points) to 17 s (1,197 irreducible k-points) on 4 vCPUs (AMD EPYC), summing to 52 s.", "Together these used 39 vCPU-minutes."]}}